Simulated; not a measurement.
{"formula": "Ca3Ni2Zn2As4", "space_group": "P-3m1", "property": "electric field gradients and quadrupole couplings", "method": {"name": "r²SCAN", "program": "dft", "known_error": "In our tests on 74 crystals, none a known magnet or with a U, 83 quadrupole couplings lay typically 10% from the measured ones, but small ones can be far off, and in four salts with nearly degenerate d orbitals Fe's Mössbauer splittings were mostly 1.6 to 3 times too large."}, "notes": ["The gradients are for atoms at rest. Vzz is the tensor's principal value of largest size. A coupling is the size of eQVzz/h, for the isotope's tabulated quadrupole moment Q (Stone, IAEA, INDC(NDS)-0833, 2021). A site's number counts its element's sites in the structure's order.", "The gradients are those of the magnetic state, whose order, uneven filling of the orbitals or slight distortion can give a site a gradient or an asymmetry that the structure's symmetry forbids. Where it makes a site's atoms differ, the largest is given. An NQR line leaves out the hyperfine field of that order, which would split it."], "caution": "Some of these results are doubtful; see the notes after them.", "structure": {"cell": {"a": 4.053, "c": 15.365}, "sites": [["Ca", "1a", 0, 0, 0], ["Ca", "2c", 0, 0, 0.2691], ["Ni", "2d", "1/3", "2/3", 0.1351], ["Zn", "2d", "1/3", "2/3", 0.5588], ["As", "2d", "1/3", "2/3", 0.3893], ["As", "2d", "1/3", "2/3", 0.8649]], "relaxed_in": "r²SCAN", "starting_structure": "a calculated one from the Alexandria database"}, "values": {"sites": {"Ca1": {"Vzz_1e21_V_per_m2": -0.84, "asymmetry": 0.0, "isotope": "43Ca", "quadrupole_coupling_size_MHz": 0.825, "highest_NQR_line_MHz": 0.177}, "Ca2": {"Vzz_1e21_V_per_m2": -0.58, "asymmetry": 0.0, "isotope": "43Ca", "quadrupole_coupling_size_MHz": 0.568, "highest_NQR_line_MHz": 0.122}, "Ni": {"Vzz_1e21_V_per_m2": null}, "Zn": {"Vzz_1e21_V_per_m2": 1.8, "asymmetry": 0.0, "isotope": "67Zn", "quadrupole_coupling_size_MHz": 5.32, "highest_NQR_line_MHz": 1.6}, "As1": {"Vzz_1e21_V_per_m2": 1.66, "asymmetry": 0.0, "Vzz_axis": "along c (towards a neighbouring Zn)", "isotope": "75As", "quadrupole_coupling_size_MHz": 12.5, "highest_NQR_line_MHz": 6.23}, "As2": {"Vzz_1e21_V_per_m2": -1.26, "asymmetry": 0.0, "Vzz_axis": "along c", "isotope": "75As", "quadrupole_coupling_size_MHz": 9.5, "highest_NQR_line_MHz": 4.75}}}, "ground_state": {"method": "r²SCAN", "program": "dft", "energy_above_hull_meV_per_atom": 45, "magnetic_order": "ferromagnetic", "kind_of_order_is_decided_in_this_method": false}, "notes_on_the_results": {"notes": ["In 10²¹ V/m², Vzz comes out as +0.32 (asymmetry 0.00) at Ni. That isn't given as a value, since it changes much with the k-points.", "At As2, a coarser mesh of k-points changes the gradient by 16%.", "By Löwdin's projections, As1's p orbital along the axis of Vzz holds 1.53 electrons, and the two across it 1.53 each on average; As2's p orbital along the axis of Vzz holds 1.46 electrons, and the two across it 1.34 each on average. These counts move charge from anions to cations, so they compare only between sites with like neighbours, and to about 0.03 electron. In our tests an imbalance of under 0.2 electron followed the gradient poorly.", "At Ca1, Ca2 and Zn, a coarser mesh of k-points may change the gradient by up to a quarter, or by 0.04 × 10²¹ V/m² where it is small.", "The remaining notes are on the crystal's structure and ground state.", "The magnetic order is undecided, since the lowest states are too close to rank with confidence. DFT often gives a metal weak moments that the real one lacks, so this one's may not be real."]}, "run_times": {"this_property": ["r²SCAN single point with electric field gradients, 2 runs (11 atoms, spin-polarised): 29 s (576 k-points) and 51 s (972 k-points) on 16 vCPUs (AMD EPYC).", "r²SCAN single point (11 atoms, 576 k-points, spin-polarised): 42 s on 16 vCPUs (AMD EPYC).", "Together these used 33 vCPU-minutes."]}}